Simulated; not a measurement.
{"formula": "Zr2Cu7", "space_group": "C2/m", "property": "electric field gradients and quadrupole couplings", "method": {"name": "r²SCAN", "program": "dft", "known_error": "In our tests on 74 crystals, 83 quadrupole couplings of various elements lay typically 10% from the measured ones, and within 25% four times in five, though small ones can be far off."}, "notes": ["The gradients are for atoms at rest. Vzz is the tensor's principal value of largest size. A coupling is the size of eQVzz/h, for the isotope's tabulated quadrupole moment Q (Stone, IAEA, INDC(NDS)-0833, 2021). A site's number counts its element's sites in the structure's order."], "caution": "Some of these results are doubtful; see the notes after them.", "structure": {"cell": {"a": 4.792, "b": 8.316, "c": 6.463, "beta": 106.06}, "sites": [["Zr", "4i", 0.3959, 0, 0.7319], ["Cu", "2a", 0, 0, 0], ["Cu", "4e", 0.25, 0.25, 0], ["Cu", "8j", 0.1291, 0.1638, 0.3472]], "relaxed_in": "r²SCAN", "starting_structure": "a calculated one, made by putting other elements into a structure from the Materials Project or the Crystallography Open Database and relaxing it with the learned potential PET-OMat"}, "values": {"sites": {"Zr": {"Vzz_1e21_V_per_m2": 2.43, "asymmetry": 0.78, "isotope": "91Zr", "quadrupole_coupling_size_MHz": 10.4, "highest_NQR_line_MHz": 2.84}, "Cu1": {"Vzz_1e21_V_per_m2": 1.69, "asymmetry": 0.22, "Vzz_axis": "at 60° to its shortest bond (to Cu)", "isotope": "63Cu", "quadrupole_coupling_size_MHz": 8.98, "highest_NQR_line_MHz": 4.53}, "Cu2": {"Vzz_1e21_V_per_m2": -1.43, "asymmetry": 0.76, "Vzz_axis": "at 25° to its shortest bond (to Cu)", "isotope": "63Cu", "quadrupole_coupling_size_MHz": 7.63, "highest_NQR_line_MHz": 4.16}, "Cu3": {"Vzz_1e21_V_per_m2": -2.51, "asymmetry": 0.75, "Vzz_axis": "at 34° to its shortest bond (to Cu)", "isotope": "63Cu", "quadrupole_coupling_size_MHz": 13.3, "highest_NQR_line_MHz": 7.26}}}, "ground_state": {"method": "r²SCAN", "program": "dft", "energy_above_hull_meV_per_atom": 6, "magnetic_order": "none"}, "notes_on_the_results": {"notes": ["By Löwdin's projections, Cu1's d orbitals hold 9.72 electrons, and dxy + dx²−y² − (dxz + dyz)/2 − dz² is +0.04, with z along the axis of Vzz; Cu2's d orbitals hold 9.72 electrons, and dxy + dx²−y² − (dxz + dyz)/2 − dz² is −0.01, with z along the axis of Vzz; Cu3's d orbitals hold 9.70 electrons, and dxy + dx²−y² − (dxz + dyz)/2 − dz² is −0.02, with z along the axis of Vzz. These counts move charge from anions to cations, so they compare only between sites with like neighbours, and to about 0.03 electron. A positive imbalance makes Vzz more positive, but uneven p orbitals, which aren't counted, often outweigh it.", "At Zr, a coarser mesh of k-points may change the gradient by up to a quarter, or by 0.04 × 10²¹ V/m² where it is small."]}, "run_times": {"this_property": ["r²SCAN single point with electric field gradients, 2 runs (9 atoms): 27 s (1,521 k-points) and 49 s (3,468 k-points) on 16 vCPUs (AMD EPYC).", "r²SCAN single point (9 atoms, 756 k-points): 19 s on 16 vCPUs (AMD EPYC).", "Together these used 25 vCPU-minutes."]}}